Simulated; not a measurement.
{"formula": "Mg3Pd2Ga2", "space_group": "R-3m", "property": "orbital make-up of the electronic states", "method": {"name": "r²SCAN, with Löwdin's projections of the states", "program": "our DFT code", "known_error": "In our tests on 61 crystals, our DFT code and VASP agreed within 0.05 eV on a centre and 1 point on a share nine times in ten, but another choice of orbitals often changes a share by 10 to 60% of itself, and typically moves a centre by 0.1 eV, or by 0.3 for an early metal's d and 0.7 for a metal's p."}, "notes": ["Our DFT code projects the states on free atoms' orbitals, made orthogonal by Löwdin's method, and our own script averages over energy, so counts and shares are approximate.", "A shell's centre is the mean energy of the middle 80% of its filled states, over all its element's atoms, and its marks are the means around their 10% and 90% points. Its count includes its share of the bonds, so a formally empty shell has one too.", "Energies are from the Fermi level, and states are counted down to −12 eV, or −17 for Ga 4s and Ga 4p. A shell may have gaps between its marks, so its centre is a mean and needn't be a level. Weight in a distant band can pull a mark far out, and the centre too.", "Densities of states are of both spins, and are converged to about 5%, except beside narrow peaks and in dips. Those at the Fermi level are averaged over about 0.1 eV, so beside a steep edge they take in its tail.", "The rest of the states lies in shells that aren't named, such as most elements' outer s, or in no orbital, as between the atoms. Most metals' empty p shells aren't projected on, so their neighbours' counts and shares take in part of that weight."], "structure": {"cell": {"a": 4.413, "c": 21.22}, "sites": [["Mg", "3a", 0, 0, 0], ["Mg", "6c", 0, 0, 0.1335], ["Pd", "6c", 0, 0, 0.2638], ["Ga", "6c", 0, 0, 0.4002]], "relaxed_in": "r²SCAN", "starting_structure": "a calculated one from the Alexandria database"}, "values": {"filled_shells": {"Pd 4d": {"electrons_per_atom": 9.4, "centre_eV": -3.7, "lower_mark_eV": -4.9, "upper_mark_eV": -2.5}, "Ga 4s": {"electrons_per_atom": 1.4, "centre_eV": -6.64, "lower_mark_eV": -8.6, "upper_mark_eV": -1.8}, "Ga 4p": {"electrons_per_atom": 2.9, "centre_eV": -2.9, "lower_mark_eV": -5.8, "upper_mark_eV": -0.5}}, "states_at_the_fermi_level_per_eV_per_atom": 0.24, "mean_states_per_eV_per_atom_in_ranges_from_the_fermi_level": {"−1.5 to 0 eV": 0.35, "−0.3 to 0 eV": 0.28, "0 to 0.3 eV": 0.21, "0 to 1.5 eV": 0.25}, "shares_at_the_fermi_level_percent": {"Ga 4p": 56, "Pd 4d": 14, "Ga 4s": 7, "the rest": 22}, "states_at_the_fermi_level_per_eV_per_atom_of_its_element": {"Pd 4d": 0.12, "Ga 4s": 0.061, "Ga 4p": 0.47}}, "ground_state": {"method": "r²SCAN", "program": "our DFT code", "energy_above_hull_meV_per_atom": 1, "magnetic_order": "none"}, "notes_on_the_results": {"notes": ["Within 1.5 eV of the Fermi level the density of states, per eV and atom and averaged over about 0.1 eV, is highest (0.40) at −1.25 eV. Within 1.5 eV of the Fermi level it is lowest (0.20) at +0.25 eV."]}, "run_times": {"this_property": ["Our DFT code, r²SCAN single point with density of states (7 atoms, 10×10×10 k-mesh, 18×18×18 k-mesh for the density of states): 18 s on 16 vCPUs (AMD EPYC)."]}}